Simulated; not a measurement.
{"formula": "Co2Pd", "space_group": "I4/mmm", "property": "orbital make-up of the electronic states", "method": {"name": "r²SCAN, with Löwdin's projections of the states", "program": "our DFT code", "known_error": "In our tests on 61 crystals, our DFT code and VASP agreed within 0.05 eV on a centre and 1 point on a share nine times in ten, but another choice of orbitals often changes a share by 10 to 60% of itself, and typically moves a centre by 0.1 eV, or by 0.3 for an early metal's d and 0.7 for a metal's p."}, "notes": ["Our DFT code projects the states on free atoms' orbitals, made orthogonal by Löwdin's method, and our own script averages over energy, so counts and shares are approximate.", "A shell's centre is the mean energy of the middle 80% of its filled states, over all its element's atoms, and its marks are the means around their 10% and 90% points. Its count includes its share of the bonds, so a formally empty shell has one too.", "Energies are from the Fermi level, and states are counted down to −12 eV. A shell may have gaps between its marks, so its centre is a mean and needn't be a level. Weight in a distant band can pull a mark far out, and the centre too.", "Densities of states are of both spins, and are converged to about 5%, except beside narrow peaks and in dips. Those at the Fermi level are averaged over about 0.1 eV, so beside a steep edge they take in its tail.", "The rest of the states lies in shells that aren't named, such as most elements' outer s, or in no orbital, as between the atoms. Most metals' empty p shells aren't projected on, so their neighbours' counts and shares take in part of that weight.", "The remaining notes are on the crystal's structure and ground state.", "r²SCAN puts the magnetic metals Cr, Fe and Co too low in energy beside many of their compounds, so one that has been made can seem unstable, most of all where that element is among its competing phases.", "r²SCAN can give a metal moments that are too large, or that the real one lacks, and can choose the wrong order."], "caution": "The crystal's structure or ground state is in some doubt; see the notes after the results.", "structure": {"cell": {"a": 2.617, "c": 10.802}, "sites": [["Co", "4e", 0, 0, 0.324], ["Pd", "2a", 0, 0, 0]], "relaxed_in": "r²SCAN", "starting_structure": "a calculated one from the Alexandria database"}, "values": {"filled_shells": {"Co 3d": {"electrons_per_atom": 7.7, "centre_eV": -2.79, "lower_mark_eV": -4.9, "upper_mark_eV": -0.8}, "Pd 4d": {"electrons_per_atom": 9.3, "centre_eV": -3.49, "lower_mark_eV": -5.6, "upper_mark_eV": -1.3}}, "states_at_the_fermi_level_per_eV_per_atom": 0.8, "mean_states_per_eV_per_atom_in_ranges_from_the_fermi_level": {"−1.5 to 0 eV": 1.12, "−0.3 to 0 eV": 0.74, "0 to 0.3 eV": 0.79, "0 to 1.5 eV": 1.01}, "shares_at_the_fermi_level_percent": {"Co 3d": 69, "Pd 4d": 16, "the rest": 14}, "states_at_the_fermi_level_per_eV_per_atom_of_its_element": {"Co 3d": 0.83, "Pd 4d": 0.39}}, "ground_state": {"method": "r²SCAN", "program": "our DFT code", "energy_above_hull_meV_per_atom": 64, "magnetic_order": "ferromagnetic"}, "notes_on_the_results": {"notes": ["Within 1.5 eV of the Fermi level the density of states, per eV and atom and averaged over about 0.1 eV, is highest (1.58) at the lower end of that range. Within 1.5 eV of the Fermi level it is lowest (0.54) at the upper end of that range.", "The remaining notes are on the crystal's structure and ground state.", "Learned potentials relaxed some other structures of this formula and put them higher, and DFT didn't calculate them, so one may still be lower."]}, "run_times": {"this_property": ["Our DFT code, r²SCAN single point with density of states (3 atoms, 14×14×14 k-mesh, 26×26×26 k-mesh for the density of states, spin-polarised): 27 s on 16 vCPUs (AMD EPYC)."]}}